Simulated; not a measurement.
{"formula": "LiOsF6", "space_group": "R-3", "property": "band gap", "method": {"name": "HSE06, without phonons or spin–orbit coupling", "program": "dft", "known_error": "In our one test on a magnet of a 4d or 5d metal HSE06's gap was about 2 eV wider than the measured one, and in 44 magnetic insulators of 3d metals it missed by 0.7 eV on average."}, "notes": ["Whether the gap is direct is judged in the zone of the magnetic cell, which is twice as large as the crystal's primitive cell and folds its bands.", "Excitations within a partly filled d shell can absorb light far below this gap.", "Spin–orbit coupling, which is left out, may change this gap.", "The remaining notes are on the crystal's structure and ground state.", "The magnetic orders were compared without spin–orbit coupling, which is strong on Os, and can change which is lowest.", "r²SCAN can choose the wrong magnetic order, or give one to a crystal that really has none."], "structure": {"cell": {"a": 5.052, "c": 13.583}, "sites": [["Li", "3a", 0, 0, 0], ["Os", "3b", 0, 0, 0.5], ["F", "18f", 0.0117, 0.3822, 0.2471]], "relaxed_in": "r²SCAN", "starting_structure": "a calculated one from the Materials Project"}, "values": {"band_gap_eV": 3.6, "gap_type": "indirect", "least_direct_gap_eV": 3.67, "band_gap_with_spin_orbit_eV": null}, "ground_state": {"method": "r²SCAN", "program": "dft", "energy_above_hull_meV_per_atom": 0, "band_gap_eV": 2.06, "band_gap_with_spin_orbit_eV": 1.74, "magnetic_order": "antiferromagnetic"}, "notes_on_the_results": {"notes": ["HSE06 with spin–orbit coupling isn't set up here for magnets. The change that the coupling makes in r²SCAN would leave a gap of 3.29 eV, but what it does to this partly filled shell there needn't hold in HSE06."]}, "run_times": {"this_property": ["HSE06 single point (16 atoms, 32 k-points, spin-polarised): 25 s on 16 vCPUs (AMD EPYC)."]}}